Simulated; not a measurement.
{"formula": "RuCu5Zn6", "space_group": "Immm", "property": "optical response and colour of a metal", "method": {"name": "r²SCAN", "program": "dft", "known_error": "In our tests on 21 metals, its reflectance near 633 nm missed the measured one by 4 percentage points in the median, but by 19 to 28 in copper, TiN and AuAl₂, and in an earlier test by 38 in VN."}, "notes": ["The spectrum is that of independent particles, without local fields or spin–orbit coupling. The free electrons' damping isn't calculated, but taken as 0.1 eV. The transitions between bands are smeared by 0.1 eV, and their lifetimes, which would smooth peaks and dips, are left out.", "A reflectance is a flat surface's at normal incidence, and the colour is that of its mirror reflection in daylight. They and ε are means over polarisations. The film is free-standing and has that mean ε, and the sunlight is AM1.5G. The sphere is far smaller than the wavelength, and a value for a range is a mean over photon energy.", "r²SCAN puts the filled d bands of Cu too high, so any transitions from them begin too low, in a true metal by some tenths of an eV.", "The lowest plasmon is taken as the first energy at which ε₁ rises through zero with an ε₂ under 2, or under 5 if that zero is sharp. The strongest peak of energy loss can lie far higher. Over 8 eV ε₁ often grazes zero, so the plasmon can be many eV wide, and another zero could have counted. Its energy hasn't been tested against measurement."], "values": {"unscreened_plasma_energy_of_free_electrons_eV": 5.32, "least_unscreened_plasma_energy_over_polarisations_eV": 4.15, "polarisation_of_plasmon_and_onset": "along a", "lowest_plasmon_eV": 13.48, "interband_onset_eV": null, "reflectance_percent": {"450 nm": 58, "550 nm": 67, "633 nm": 70, "650 nm": 71}, "permittivity_at_633_nm": {"ε1": -14, "ε2": 17}, "interband_ε2": {"0.5 eV": 97, "0.75 eV": 73, "1 eV": 46, "1.25 eV": 34, "1.5 eV": 28, "2 eV": 16, "3 eV": 7.7, "5 eV": 8.9}, "plasmonic_quality_−ε1/ε2_at_633_nm": 0.82, "colour_CIELAB": {"L*": 85, "a*": -1, "b*": 8, "C*": 8}, "sunlight_absorbed_by_an_opaque_piece_percent": 29, "daylight_through_a_10_nm_film_percent": 27, "width_of_hyperbolic_range_eV": 0.0, "absorption_of_a_small_sphere_in_water_um2_per_um3": {"400 to 700 nm": 22, "700 to 1350 nm": 3.4}, "mean_interband_ε2_from_800_to_2500_nm": 53}, "structure": {"cell": {"a": 4.221, "b": 5.639, "c": 12.754}, "sites": [["Ru", "2a", 0, 0, 0], ["Cu", "2d", 0.5, 0, 0.5], ["Cu", "4i", 0, 0, 0.3328], ["Cu", "4j", 0.5, 0, 0.164], ["Zn", "4h", 0, 0.245, 0.5], ["Zn", "8l", 0, 0.2507, 0.1686]], "relaxed_in": "r²SCAN", "starting_structure": "a calculated one from the Alexandria database"}, "ground_state": {"method": "r²SCAN", "program": "dft", "energy_above_hull_meV_per_atom": 33, "magnetic_order": "none"}, "notes_on_the_results": {"notes": ["The free electrons' plasma energy is 5.32 eV (6.4 along a, 5.2 along b and 4.2 along c). The plasmon is given for light polarised along a, where the crystal conducts best. That polarisation's ε₁ first rises through zero at 3.79 eV, but with an ε₂ of 8.5 that is too damped to count as a plasmon. The lowest zero that is sharp, or has little loss, is the plasmon at 13.48 eV.", "Up to 8 eV, the mean ε₂ of the transitions between bands has a local peak of 10 at 4.4 eV. For light polarised along a, the ε₂ of the transitions between bands is already over 1 at 0.3 eV, the lowest energy that is looked at, so no onset is given. A clear window, in which it stays under 1 just above the plasmon, is looked for only where the plasmon lies under 5 eV.", "At 633 nm, depending on the polarisation, it reflects 70% along a, 67% along b and 74% along c, a contrast of 7 points.", "The absorption of a small sphere of it in water has no strong, clear peak between 0.5 and 5 eV, but rises to 59 μm² per μm³ by 5 eV. The sphere's plasmon needs ε₁ near −3.5 and a small ε₂.", "From 3.55 eV to 4.53 eV, ε₁ is negative for one polarisation and positive for another, and that is the widest of several such stretches. But to count as hyperbolic it has to be larger in size than ε₂ in both, and no such range is 0.05 eV wide. Within that stretch it comes nearest at 3.95 eV, where ε is 0.42 + 8.8i along a, 1.4 + 8.9i along b and −1.6 + 9.9i along c."]}, "run_times": {"this_property": ["r²SCAN single point with independent-particle optics (12 atoms, 432 k-points, 148 bands, k·p interpolation between the k-points): 3.0 min on 4 vCPUs (AMD EPYC)."]}}